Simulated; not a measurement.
{"formula": "C16H10ClCuN5O", "space_group": "P-1", "property": "band gap", "method": {"name": "HSE06, without phonons or spin–orbit coupling", "program": "dft", "known_error": "In our tests on nine magnetic oxides of copper, HSE06's gap was always wider than the measured one, by 1.4 eV on average."}, "notes": ["Coordinates of k are in the reciprocal axes of the conventional cell.", "The remaining notes are on the crystal's structure and ground state.", "r²SCAN makes azides too stable beside N₂. So an azide can seem stable though the real one would release energy by giving off N₂.", "r²SCAN+rVV10 can choose the wrong magnetic order, or give one to a crystal that really has none."], "structure": {"cell": {"a": 7.682, "b": 9.269, "c": 11.693, "alpha": 97.72, "beta": 109.5, "gamma": 111.88}, "sites": [["Cu", "2i", 0.1916, 0.032, 0.2138], ["C", "2i", 0.1964, 0.202, 0.4506], ["C", "2i", 0.1948, 0.7505, 0.907], ["C", "2i", 0.2019, 0.3336, 0.5293], ["C", "2i", 0.2097, 0.8872, 0.9877], ["C", "2i", 0.2374, 0.4754, 0.4966], ["C", "2i", 0.2386, 0.7598, 0.8027], ["C", "2i", 0.2674, 0.3507, 0.3137], ["C", "2i", 0.27, 0.4876, 0.3858], ["C", "2i", 0.2737, 0.0375, 0.9568], ["C", "2i", 0.2948, 0.3515, 0.1998], ["C", "2i", 0.2977, 0.6248, 0.3412], ["C", "2i", 0.3046, 0.1861, 0.032], ["C", "2i", 0.2981, 0.9074, 0.7731], ["C", "2i", 0.3156, 0.0435, 0.8481], ["C", "2i", 0.3195, 0.4877, 0.1581], ["C", "2i", 0.3191, 0.6226, 0.2288], ["O", "2i", 0.1653, 0.8687, 0.0839], ["N", "2i", 0.0542, 0.2631, 0.7725], ["N", "2i", 0.0771, 0.8694, 0.2932], ["N", "2i", 0.1845, 0.3931, 0.8311], ["N", "2i", 0.228, 0.2106, 0.3469], ["N", "2i", 0.2764, 0.2039, 0.1358], ["H", "2i", 0.1475, 0.636, 0.929], ["H", "2i", 0.1632, 0.0862, 0.4706], ["H", "2i", 0.1779, 0.3212, 0.6141], ["H", "2i", 0.2275, 0.6523, 0.7449], ["H", "2i", 0.2399, 0.579, 0.5539], ["H", "2i", 0.2954, 0.7294, 0.3935], ["H", "2i", 0.3303, 0.4891, 0.0682], ["H", "2i", 0.3283, 0.7251, 0.1918], ["H", "2i", 0.3553, 0.2915, -0.002], ["H", "2i", 0.3623, 0.1577, 0.8255], ["Cl", "2i", 0.3536, 0.9181, 0.6405]], "relaxed_in": "r²SCAN+rVV10", "starting_structure": "a measured one from the Crystallography Open Database"}, "values": {"band_gap_eV": 2.3, "gap_type": "indirect", "valence_top_at": "zone-boundary point k = (0.5, 0, −0.5)", "conduction_bottom_at": "Γ", "least_direct_gap_eV": 2.37, "least_direct_gap_at": "Γ", "sizes_of_the_largest_moments_within_atomic_spheres_μB": {"Cu": 0.68}}, "ground_state": {"method": "r²SCAN+rVV10", "program": "dft", "energy_above_hull_meV_per_atom": 311, "band_gap_eV": 1.42, "magnetic_order": "antiferromagnetic"}, "notes_on_the_results": {"notes": ["The remaining notes are on the crystal's structure and ground state.", "Its volume ends 6% smaller than in the measured structure from which it began. The calculation leaves out thermal and zero-point expansion."]}, "run_times": {"this_property": ["HSE06 single point with band energies (68 atoms, 12 k-points, bands at 6 k-points, spin-polarised): 2.1 min on 32 vCPUs (Intel Xeon)."]}}